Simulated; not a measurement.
{"formula": "Hf3Ir2Au3", "space_group": "P-62m", "property": "Mössbauer parameters", "of": {"nucleus": "193Ir"}, "method": {"name": "r²SCAN", "program": "dft", "known_error": "These runs use's own PAW data, which differ from the ground state's."}, "notes": ["Spin–orbit coupling is left out, which can move the gradients at and beside Hf, Ir and Au. In our tests it moved some heavy elements' by next to nothing, and Bi's in Bi₂Se₃ by over half."], "values": {"sites": {"Ir": {"isomer_shift_mm_per_s": 1.59, "quadrupole_splitting_mm_per_s": 3.29, "Vzz_1e21_V_per_m2": 21.4, "asymmetry": 0, "Vzz_axis": "along c"}}}, "structure": {"cell": {"a": 7.306, "c": 3.161}, "sites": [["Hf", "3f", 0.4087, 0, 0], ["Ir", "2d", "1/3", "2/3", 0.5], ["Au", "3g", 0.7725, 0, 0.5]], "relaxed_in": "r²SCAN", "starting_structure": "a calculated one from the Alexandria database"}, "ground_state": {"method": "r²SCAN", "program": "dft", "energy_above_hull_meV_per_atom": 19, "magnetic_order": "none"}, "notes_on_the_results": {"notes": ["The parameters are for atoms at rest. Velocities are for the γ ray of 73 keV. The splitting has the sign of eQVzz, for the ground level's tabulated quadrupole moment Q of +751 mb (Stone, IAEA, INDC(NDS)-0833, 2021).", "By Löwdin's projections in the DFT code, Ir's d orbitals hold 8.03 electrons, and dxy + dx²−y² − (dxz + dyz)/2 − dz² is +0.09, with z along the axis of Vzz. These counts move charge from anions to cations, so they compare only between sites with like neighbours, and to about 0.03 electron. A positive imbalance makes Vzz more positive, but uneven p orbitals, which aren't counted, often outweigh it.", "The isomer shift is against Ir metal, from the density at the nucleus by a straight line that is fitted to the measured shifts of 7 sites. So few sites make the known error itself unsure, and five of them are complex ions, which we calculated in salts of our own choice."]}, "run_times": {"this_property": ["r²SCAN single point with electric field gradients (8 atoms, 3,146 k-points): 3.8 min on 4 vCPUs (Intel Xeon).", "r²SCAN single point with electric field gradients on a coarser k-mesh as a check (8 atoms, 1,620 k-points): 2.9 min on 4 vCPUs (Intel Xeon).", "r²SCAN single point (8 atoms, 784 k-points): 92 s on 4 vCPUs (Intel Xeon).", "Together these used 33 vCPU-minutes."]}}